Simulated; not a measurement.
{"formula": "Ba4MnSb4", "space_group": "P4_2/nmc", "property": "Mössbauer parameters", "of": {"nucleus": "121Sb"}, "method": {"name": "r²SCAN+rVV10", "program": "dft", "known_error": "In our tests its isomer shifts missed 16 measured ones by 0.5 mm/s on average, and its quadrupole couplings missed 83 measured ones of various elements, three of them Sb's, by 10% in the median."}, "notes": ["The parameters are for atoms at rest. Velocities are for the γ ray of 37.13 keV. The coupling is eQVzz, for the ground level's tabulated quadrupole moment Q of −543 mb (Stone, IAEA, INDC(NDS)-0833, 2021).", "The hyperfine field rests on the calculated magnetic order, leaves out its orbital and dipolar parts, and isn't given as a value. At Sb in Pd₂MnSb it was 15% too large (Phys. Rev. C 13, OSTI 7362589).", "The isomer shift is against InSb, from the density at the nucleus by a straight line that is fitted to the measured shifts of 16 sites. In our tests that line put InSb itself at +0.47 mm/s, and not at zero. How well it ranks similar crystals hasn't been tested.", "Spin–orbit coupling is left out, which can move the gradients at and beside Sb. In our tests it moved some heavy elements' by next to nothing, and Bi's in Bi₂Se₃ by over half.", "The gradients are those of the magnetic state, whose order, uneven filling of the orbitals or slight distortion can give a site a gradient or an asymmetry that the structure's symmetry forbids.", "The remaining notes are on the crystal's structure and ground state.", "r²SCAN+rVV10 can give a metal moments that are too large, or that the real one lacks, and can choose the wrong order."], "structure": {"origin_choice": 2, "cell": {"a": 9.968, "c": 7.176}, "sites": [["Ba", "8g", 0.25, 0.018, 0.5624], ["Mn", "2a", 0.75, 0.25, 0.75], ["Sb", "8g", 0.25, 0.5222, 0.0548]], "relaxed_in": "r²SCAN+rVV10", "starting_structure": "a calculated one from the Alexandria database"}, "values": {"sites": {"Sb": {"isomer_shift_mm_per_s": 0.7, "quadrupole_coupling_mm_per_s": 3.08, "Vzz_1e21_V_per_m2": -7.03, "asymmetry": 0.79, "Vzz_axis": "at 69° to its shortest bond (to Mn)", "contact_hyperfine_field_T": null}}}, "ground_state": {"method": "r²SCAN+rVV10", "program": "dft", "energy_above_hull_meV_per_atom": 101, "magnetic_order": "ferromagnetic"}, "notes_on_the_results": {"notes": ["At Sb the calculation gives a contact hyperfine field of +1.9 T, counted as positive along the crystal's net spin moment.", "By Löwdin's projections, Sb's valence shell holds 1.59 s and 3.95 p electrons, of which the p orbital along the axis of Vzz holds 1.37 electrons, and the two across it 1.29 each on average. These counts move charge from anions to cations, so they compare only between sites with like neighbours, and to about 0.03 electron. In our tests an imbalance of under 0.2 electron followed the gradient poorly. In a few test crystals an s electron was worth about −19 mm/s of shift, and a p electron +1.", "The remaining notes are on the crystal's structure and ground state.", "Spin–orbit coupling takes the ground state's density of states at the Fermi level from 0.49 to 0.61 per eV per atom."]}, "run_times": {"this_property": ["r²SCAN+rVV10 single point with electric field gradients, 2 runs (18 atoms, spin-polarised): 84 s (175 k-points) and 1.8 min (300 k-points) on 16 vCPUs (Intel Xeon).", "r²SCAN+rVV10 single point (18 atoms, 128 k-points, spin-polarised): 1.9 min on 16 vCPUs (Intel Xeon).", "Together these used 81 vCPU-minutes."]}}